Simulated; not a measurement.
{"formula": "Li2TlBi3S6", "space_group": "C2/m", "property": "orbital make-up of the electronic states", "method": {"name": "r²SCAN, with Löwdin's projections of the states", "program": "our DFT code", "known_error": "In our tests on 61 crystals, our DFT code and VASP agreed within 0.05 eV on a centre and 1 point on a share nine times in ten, but another choice of orbitals often changes a share by 10 to 60% of itself, and typically moves a centre by 0.1 eV, or by 0.3 for an early metal's d and 0.7 for a metal's p."}, "notes": ["Our DFT code projects the states on free atoms' orbitals, made orthogonal by Löwdin's method, and our own script averages over energy, so counts and shares are approximate.", "A shell's centre is the mean energy of the middle 80% of its filled states, over all its element's atoms, and its marks are the means around their 10% and 90% points. Its count includes its share of the bonds, so a formally empty shell has one too.", "Energies are from the valence-band top, and states are counted down to −17 eV. A shell may have gaps between its marks, so its centre is a mean and needn't be a level. Weight in a distant band can pull a mark far out, and the centre too.", "The shares of the highest filled and the lowest empty state are means over any states that are degenerate with them. Those within 0.3 eV can differ, since a flatter band nearby can outweigh that state.", "The rest of the states lies in shells that aren't named, such as most elements' outer s, or in no orbital, as between the atoms. Most metals' empty p shells aren't projected on, so their neighbours' counts and shares take in part of that weight.", "These states are calculated without spin–orbit coupling, which would split Bi 6p and Tl 6p, and could mix or swap the make-up of the band edges.", "The remaining notes are on the crystal's structure and ground state.", "The ground state's two gaps alone don't show whether spin–orbit coupling has inverted the bands.", "Without spin–orbit coupling, the gap in r²SCAN of a compound of Pb, Bi or Po can be far wider than the real one, as it is in PbTe and Bi₂Te₃.", "With spin–orbit coupling a gap in r²SCAN is usually too narrow, unless the bands are inverted, so it needn't be nearer the real one than the gap without."], "values": {"filled_shells": {"Tl 6s": {"electrons_per_atom": 1.9, "centre_eV": -4.51, "lower_mark_eV": -6.3, "upper_mark_eV": -0.7}, "Tl 6p": {"electrons_per_atom": 1.1, "centre_eV": null, "lower_mark_eV": null, "upper_mark_eV": -1.3}, "Bi 6s": {"electrons_per_atom": 1.9, "centre_eV": -10.46, "lower_mark_eV": -14.0, "upper_mark_eV": -3.6}, "Bi 6p": {"electrons_per_atom": 2.2, "centre_eV": null, "lower_mark_eV": null, "upper_mark_eV": -2.4}, "S 3p": {"electrons_per_atom": 4.8, "centre_eV": -2.67, "lower_mark_eV": -5.1, "upper_mark_eV": -1.2}}, "shares_within_0.3_eV_of_the_valence_band_top_percent": {"S 3p": 64, "Tl 6s": 17, "Bi 6s": 8, "Bi 6p": 6, "Tl 6p": 2, "the rest": 4}, "shares_within_0.3_eV_of_the_conduction_band_bottom_percent": {"Bi 6p": 51, "Tl 6p": 17, "S 3p": 12, "Bi 6s": 1, "Tl 6s": 1, "the rest": 17}, "shares_of_the_highest_filled_state_percent": {"S 3p": 63, "Tl 6s": 21, "Bi 6s": 8, "Bi 6p": 4, "the rest": 3}, "shares_of_the_lowest_empty_state_percent": {"Bi 6p": 53, "Tl 6p": 18, "S 3p": 9, "Bi 6s": 1, "the rest": 19}}, "structure": {"cell": {"a": 17.304, "b": 4.049, "c": 8.504, "beta": 101.72}, "sites": [["Li", "4i", 0.3347, 0, 0.7143], ["Tl", "2a", 0, 0, 0], ["Bi", "2c", 0, 0, 0.5], ["Bi", "4i", 0.3339, 0, 0.1682], ["S", "4i", 0.169, 0, 0.6175], ["S", "4i", 0.1792, 0, 0.104], ["S", "4i", 0.482, 0, 0.7175]], "relaxed_in": "r²SCAN", "starting_structure": "a calculated one from the Alexandria database"}, "ground_state": {"method": "r²SCAN", "program": "our DFT code", "energy_above_hull_meV_per_atom": 25, "magnetic_order": "none"}, "notes_on_the_results": {"notes": ["Part of Tl 6p lies far down, among the s bands, which pull its lower mark down to −13.2 eV, and can pull its centre too, which comes out at −5.46 eV, so neither is given as a value.", "Part of Bi 6p lies far down, among the s bands, which pull its lower mark down to −12.2 eV, and can pull its centre too, which comes out at −4.65 eV, so neither is given as a value."]}, "run_times": {"this_property": ["Our DFT code, r²SCAN single point with density of states (12 atoms, 256 k-points, 1,372-point k-mesh for the density of states): 82 s on 16 vCPUs (Intel Xeon)."]}}